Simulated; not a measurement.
{"formula": "CoNi4Al5", "space_group": "P4/mmm", "property": "magnetic ground state among collinear orders", "method": {"name": "r²SCAN", "program": "dft", "known_error": "On metals of V to Ni other than oxides and halides in our tests, it told rightly whether a magnet has a net moment or is an antiferromagnet in 82 of 96, made strong magnets' net moments 14% too large on average, and gave moments to 13 of 22 that have no magnetic order. Its competing phases and elements may have used any of our builds. Put on one zero, their energies agreed within 0.13 meV per atom in nine of ten, but about one magnetic run in fifty ended in another state."}, "notes": ["The moments are spins alone, and a site's is that within a sphere whose radius is about 0.4 of its atom's shortest bond.", "A label such as Ni1 counts that element's sites, in the structure's order.", "The polarisation is averaged over about 0.1 eV.", "Moments that are too large can reverse the polarisation's sign, as they do in iron.", "r²SCAN puts the magnetic metals Cr, Fe and Co too low in energy beside many of their compounds, so one that has been made can seem unstable, most of all where that element is among its competing phases.", "In our tests r²SCAN made most magnetic metals' net moments too large, a few by over half. A weak moment can be several times too large, and even a large one may not be real."], "caution": "Some of these results are doubtful; see the notes after them.", "structure": {"cell": {"a": 2.863, "c": 14.246}, "sites": [["Co", "1a", 0, 0, 0], ["Ni", "2g", 0, 0, 0.1987], ["Ni", "2g", 0, 0, 0.3986], ["Al", "1d", 0.5, 0.5, 0.5], ["Al", "2h", 0.5, 0.5, 0.0972], ["Al", "2h", 0.5, 0.5, 0.299]], "relaxed_in": "r²SCAN", "starting_structure": "a calculated one from the Alexandria database"}, "values": {"magnetic_order": "ferromagnetic", "kind_of_order_is_decided_in_this_method": false, "net_moment_μB_per_formula_unit": 0.64, "magnetisation_T": 0.064, "site_moments_μB": {"Co": 0.72, "Ni1": 0.06}, "spin_polarisation_at_fermi_level_percent": 8, "list_of_orders": [{"order": "parallel spins", "energy_meV_per_magnetic_atom": 0}, {"order": "spins opposed in none of the Co–Co pairs at 2.86 Å and all at 14.25 Å", "energy_meV_per_magnetic_atom": 1.8}, {"order": "spins opposed in half of the Co–Co pairs at 2.86 Å and half at 14.25 Å", "energy_meV_per_magnetic_atom": 13.6}, {"order": "spins opposed in half of the Co–Co pairs at 2.86 Å and all at 14.25 Å", "energy_meV_per_magnetic_atom": 16.8}, {"order": "spins opposed in all of the Co–Co pairs at 2.86 Å and all at 14.25 Å (0.6 μB on Co)", "energy_meV_per_magnetic_atom": 60}]}, "ground_state": {"method": "r²SCAN", "program": "dft", "energy_above_hull_meV_per_atom": 5}, "notes_on_the_results": {"notes": ["By their coarse meshes of k-points, the list's energies can be several meV off.", "The magnetic order is undecided, since the lowest states are too close to rank with confidence. One of them has opposed spins and no net moment, and the values are for another.", "This is the lowest state found from ten collinear starts. The list's distances and energies, per Co, are from rougher runs with fewer k-points, on the structure relaxed from parallel spins. With the two compared states relaxed and with the full k-points, the best other state lies 0.6 meV per Co higher. The list leaves out further states, from +21 up."]}}